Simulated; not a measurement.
{"formula": "Ag2SnGeBr6", "space_group": "R3", "property": "Bader charges", "method": {"name": "r²SCAN+rVV10, with Bader's analysis of the density", "program": "our DFT code", "known_error": "In our tests on over 100 crystals, our DFT code's and VASP's mean charges of an element differed by 0.01 e in the median, and by about 0.3 e at most, in perchlorates, where our DFT code's match a calculation with all the electrons."}, "notes": ["A Bader charge is not an oxidation state: in a salt it's usually smaller, and in an alloy it also counts how the atoms share the space.", "Our own script averages the atoms' charges, and gives any maximum of the density on a bond between two like atoms of a non-metal or metalloid to those atoms.", "The values leave out spin–orbit coupling.", "The remaining notes are on the crystal's structure and ground state.", "r²SCAN+rVV10 puts Cu's and Ag's filled d levels too high, so such a compound's gap is typically 1 to 2 eV too narrow, and can close."], "structure": {"cell": {"a": 7.273, "c": 19.848}, "sites": [["Ag", "3a", 0, 0, 0], ["Ag", "3a", 0, 0, 0.4842], ["Sn", "3a", 0, 0, 0.1812], ["Ge", "3a", 0, 0, 0.6692], ["Br", "9b", 0.0038, 0.3097, 0.0956], ["Br", "9b", 0.0224, 0.6299, 0.2612]], "relaxed_in": "r²SCAN+rVV10", "starting_structure": "a calculated one from the Alexandria database"}, "values": {"mean_charges_e": {"Ag": 0.52, "Sn": 1.19, "Ge": 1.01, "Br": -0.54}, "mean_basin_volumes_Å3": {"Ag": 20.7, "Sn": 25.0, "Ge": 19.4, "Br": 35.5}}, "ground_state": {"method": "r²SCAN+rVV10", "program": "our DFT code", "energy_above_hull_meV_per_atom": 37, "magnetic_order": "none"}, "run_times": {"this_property": ["Our DFT code, r²SCAN+rVV10 single point with Bader charges (10 atoms, 5×5×5 k-mesh): 68 s on 4 vCPUs (Intel Xeon)."]}}